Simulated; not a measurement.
{"formula": "CaAlF5", "space_group": "C2/c", "property": "quasiparticle band gap", "method": {"name": "G₀W₀ from r²SCAN, without phonons or spin–orbit coupling", "program": "dft", "known_error": "In our tests on 11 crystals to which it gave over 7 eV, G₀W₀ from r²SCAN missed the measured band gap by 0.45 eV on average and by up to 0.9, and was too wide in all five oxides and too narrow in three of four fluorides."}, "notes": ["Excitons absorb light below this gap: in our calculations on halides by 0.1 eV in a network with a narrow gap, as in PbI₂, and by 0.5 to 2.3 eV where the gap is wide or the complexes are separate, as in NaCl, LiF and Cs₂TiBr₆.", "The DFT code gives the quasiparticle levels, and our own scripts extrapolate them in plane waves and k-points and interpolate them onto a denser mesh of k-points.", "Coordinates of k are in the reciprocal axes of the conventional cell."], "structure": {"cell": {"a": 8.722, "b": 6.311, "c": 7.324, "beta": 114.95}, "sites": [["Ca", "4e", 0, 0.4553, 0.25], ["Al", "4a", 0, 0, 0], ["F", "4e", 0, 0.0598, 0.25], ["F", "8f", 0.0123, 0.2836, 0.9725], ["F", "8f", 0.2219, 0.0188, 0.6139]], "relaxed_in": "r²SCAN", "starting_structure": "a measured one from the Crystallography Open Database"}, "values": {"band_gap_eV": 12.4, "gap_type": "indirect, but nearly direct", "valence_top_at": "Γ", "conduction_bottom_at": "near k = (0.07, 0.06, −0.04)", "least_direct_gap_eV": 12.42, "least_direct_gap_at": "Γ", "numerical_error_eV": 0.18, "quasiparticle_weight_at_valence_top": 0.83, "quasiparticle_weight_at_conduction_bottom": 0.91, "gap_between_the_same_states_in_r²SCAN_eV": 8.25, "gap_between_the_same_states_with_bare_exchange_eV": 19.6}, "ground_state": {"method": "r²SCAN", "program": "dft", "energy_above_hull_meV_per_atom": 5, "band_gap_eV": 8.21, "magnetic_order": "none"}, "notes_on_the_results": {"notes": ["At their nearest, the two edges' k-points lie 0.08 Å⁻¹ apart.", "On 36 k-points, with the screening and the empty bands cut off at 100 eV, G₀W₀'s gap is an unconverged 11.60 eV. Extrapolating the mesh, from 18 and 36 points, changes that by −0.01 eV. Extrapolating the basis, by runs with harder PAW files and cutoffs of up to 260 eV on a coarser mesh, and by a remainder that is fitted to higher cutoffs in small cells, changes it by +0.80 eV. An edge lies between the mesh's points, where the correction is interpolated. The numerical error is about ±0.18 eV, mostly from the basis.", "Leaving out phonons usually makes so wide a gap wider than the real one, but G₀W₀ itself can fall short here, and the two errors then partly cancel: against measured gaps with the phonons' narrowing removed, G₀W₀ from r²SCAN was 0.3 eV too narrow in MgO and 0.9 in LiF."]}, "run_times": {"this_property": ["G₀W₀@r²SCAN quasiparticle energies with their ground state, 4 runs (14 atoms): from 18 s (6 k-points, 463 bands, 100 eV screening cutoff) to 84 s (6 k-points, 936 bands, 165 eV screening cutoff) on 4 vCPUs (Intel Xeon), summing to 2.9 min.", "G₀W₀@r²SCAN quasiparticle energies with their ground state, 2 runs (14 atoms): 19 s (36 k-points, 463 bands, 100 eV screening cutoff) and 71 s (6 k-points, 1,796 bands, 260 eV screening cutoff) on 16 vCPUs (Intel Xeon).", "r²SCAN single point with band energies (14 atoms, 60 k-points, bands at 15 k-points): 13 s on 4 vCPUs (Intel Xeon).", "Together these used 37 vCPU-minutes."]}}